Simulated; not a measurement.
{"formula": "Rb2SnI2Cl2", "space_group": "I4/mmm", "property": "effective masses", "method": {"name": "r²SCAN+rVV10 without spin–orbit coupling or phonons, as the bare bands' conductivity masses, averaged over each edge's carriers at 300 K", "program": "The DFT code and BoltzTraP2 26.3.1", "known_error": "In our tests against HSE06 with spin–orbit coupling, r²SCAN's mean masses were 8% off for the electrons of 12 semiconductors and 13% off for the holes of nine, which were mostly too light."}, "notes": ["A carrier's mass is the harmonic mean over directions.", "The distance to the next band is the least at one k-point, among the states within 0.1 eV of the edge.", "Spin–orbit coupling on its heavy atoms can change the masses markedly.", "Values are capped at 50 mₑ. A heavier mass is only rough, and the interpolation's noise can make it far too light.", "Coordinates of k are in the reciprocal axes of the conventional cell.", "The remaining notes are on the crystal's structure and ground state.", "The gap of a halide in r²SCAN+rVV10 is typically 25 to 35% too narrow, by our tests.", "With spin–orbit coupling a gap in r²SCAN+rVV10 is usually too narrow, so it needn't be nearer the real one than the gap without."], "structure": {"cell": {"a": 5.48, "c": 18.259}, "sites": [["Rb", "4e", 0, 0, 0.3716], ["Sn", "2a", 0, 0, 0], ["I", "4e", 0, 0, 0.1721], ["Cl", "4c", 0, 0.5, 0]], "relaxed_in": "r²SCAN+rVV10", "starting_structure": "a calculated one, made by putting other elements into a structure from the Materials Project or the Crystallography Open Database and relaxing it with the learned potential PET-OMat"}, "values": {"electron_mass_mₑ": 0.34, "electron_masses_by_direction_mₑ": {"in the ab plane": 0.24, "along c": 2.8}, "electron_density_of_states_mass_mₑ": 0.74, "effective_density_of_conduction_states_at_300_K_per_cm3": 1.6e+19, "conduction_bottom_at": "zone-boundary point k = (0.5, 0.5, 0)", "distance_to_the_next_conduction_band_eV": 0.0, "hole_mass_mₑ": 0.24, "hole_masses_by_direction_mₑ": {"in the ab plane": 0.16, "along c": "over 50"}, "hole_density_of_states_mass_mₑ": 0.79, "effective_density_of_valence_states_at_300_K_per_cm3": 1.8e+19, "valence_top_at": "zone-boundary point k = (0.5, 0.5, 0)", "distance_to_the_next_valence_band_eV": 1.8}, "ground_state": {"method": "r²SCAN+rVV10", "program": "dft", "energy_above_hull_meV_per_atom": 32, "magnetic_order": "none"}, "notes_on_the_results": {"notes": ["Holes, whose edge lies at the zone-boundary point k = (0.5, 0.5, 0): 0.16 mₑ in the ab plane and 3200 along c, with a harmonic mean of 0.24. Their density-of-states mass, with all bands and valleys, is 0.79 mₑ. At the edge's own wavevector, the next band lies 1.90 eV lower. Among the states within 0.1 eV of the edge, that vertical distance falls to about 1.80 eV."]}, "run_times": {"this_property": ["r²SCAN+rVV10 single point with band energies, 2 runs (7 atoms, 36 k-points): 5 s (bands at 1 k-point) and 13 s (bands at 30 k-points) on 4 vCPUs (Intel Xeon).", "r²SCAN+rVV10 single point with band energies, 5 runs (7 atoms, 36 k-points): from 9 s (bands at 101 k-points) to 14 s (bands at 253 k-points) on 16 vCPUs, summing to 52 s.", "BoltzTraP2, band interpolation and Boltzmann transport (7 atoms, 3 bands, 537 irreducible k-points): 11 s on 4 vCPUs (AMD EPYC).", "Together these used 16 vCPU-minutes."]}}